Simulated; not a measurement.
{"formula": "LaGaTe2", "space_group": "R-3m", "property": "spin–orbit splittings at the band edges", "method": {"name": "r²SCAN with spin–orbit coupling", "program": "dft", "known_error": "In our tests on 11 semiconductors with no atom heavier than tellurium, r²SCAN's split-off energies were typically 5% under the measured ones (in Carrier and Wei, arXiv:cond-mat/0403409), while its gaps are usually too narrow, and its spin splittings have had only one test against measurement (Sakano et al., arXiv:1205.3005)."}, "notes": ["The bands, and so the gap, were made self-consistent with spin–orbit coupling, with no atom moved.", "The crystal has an inversion, which with time reversal keeps every level twofold, so no band's spins are split.", "Coordinates of k are in the reciprocal axes of the conventional cell.", "The remaining notes are on the crystal's structure and ground state.", "Without spin–orbit coupling, a narrow gap in r²SCAN+rVV10 of a compound of Sb, Te, Hg or Tl can be too wide as well as too narrow."], "structure": {"cell": {"a": 4.549, "c": 22.694}, "sites": [["La", "3a", 0, 0, 0], ["Ga", "3b", 0, 0, 0.5], ["Te", "6c", 0, 0, 0.2507]], "relaxed_in": "r²SCAN+rVV10", "starting_structure": "a calculated one from the Alexandria database"}, "values": {"r²SCAN_gap_without_the_coupling_eV": 0.62, "r²SCAN_gap_with_the_coupling_eV": 0.58, "valence_top_at": "zone-boundary point k = (0, 0, 1.5)", "conduction_bottom_at": "zone-boundary point k = (0, 0.5, 1)", "valence_spin_splitting_meV": 0, "valence_spin_splitting_coefficient_α_eV_Å": 0, "conduction_spin_splitting_meV": 0, "conduction_spin_splitting_coefficient_α_eV_Å": 0}, "ground_state": {"method": "r²SCAN+rVV10", "program": "dft", "energy_above_hull_meV_per_atom": 156, "magnetic_order": "none"}, "notes_on_the_results": {"notes": ["Without the coupling, neither edge is a threefold level that lies clear of the other bands, so no split-off energy is given.", "The remaining notes are on the crystal's structure and ground state.", "Another structure of this formula, one from Alexandria in space group P2_1/m, lies 132 meV per atom below the crystal."]}, "run_times": {"this_property": ["r²SCAN single point, 2 runs (4 atoms): 3 s (64 k-points) and 4 s (256 k-points) on 4 vCPUs (AMD EPYC).", "r²SCAN single point with band energies, 2 runs (4 atoms, 196 k-points): 7 s (bands at 13 k-points) and 11 s (bands at 98 k-points) on 4 vCPUs (AMD EPYC).", "r²SCAN+SOC single point with band energies (4 atoms, 108 k-points, with a search for the band edges over many further k-points): 5 s on 16 vCPUs (AMD EPYC).", "Together these used 3.0 vCPU-minutes."]}}